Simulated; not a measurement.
{"material": "Ni(111) on ZnGa₂O₄(001) (spinel structure)", "family": "metal films on oxides and halides", "design": {"metal": "Ni(111)", "substrate": "ZnGa2O4(001)"}, "interface": "Ni(111) on ZnGa₂O₄(001) (spinel structure)", "metal_structure": "fcc", "model": "A clean film on a clean face, at 0 K. It is strained to a common cell with at least six of its atoms to a layer, and never to a smaller one or a multiple of that, even where the two lattices match, so it usually meets the face at many different sites. The work of adhesion is the work to part them, or twice the metal's surface energy if that is less. The contact angle follows from it by the Young–Dupré equation.", "method": "r²SCAN+rVV10 with PAW at 450 eV, in the DFT code. The learned potential PET-MAD searched for the face's reconstruction and the film's placing, and DFT relaxed the lowest that it found, with the ceramic's lower half held and the film's outer layers rigid. There is no dipole correction. Each material's crystal and surface energy, and an insulator's band edges, were calculated once beforehand, and aren't among this design's timed runs.", "check_against_measurements": {"summary": "The work of adhesion was compared with published wetting, mostly read at second hand (Harding 1970, Ogino 1973, Li 1992, Gladkikh 2015, and others). Nearly all is of liquid drops, whose works were divided by 0.78, the median ratio of the liquids' measured tensions to the calculated surface energies. On 46 pairs, changes were 0.73 J/m² off, against 0.84 for predicting none, but changes of substrate alone were no better than predicting none, and Fe, Co and Ni on silica came out about 1 J/m² too low. So the least change is supported only for a change of metal. A single contact angle, fitted to all pairs, does better, at 0.60. Pairs that reacted in the laboratory were left out, though some are allowed here, such as Ti on MgO. The angle was not scored, and the height and the barrier are unchecked. Three pairs that were found later, on Y₂O₃ and BaTiO₃, were missed by 0.4 to 0.6 J/m², and leave those figures nearly as they are. Only 16 of the listed crystals were compared, so the rest are unchecked, as are films of Sb, Bi and compounds.", "properties": {"work of adhesion": {"bar": "missed, with an error in a change of 0.73 J/m² where at most 0.45 was allowed, and 73% of signs right where 80% were needed", "least_change_taken_as_resolved": "0.8 J/m²"}}, "failed": {"a work of adhesion's change between two substrates": "an error in a change of 0.68 J/m², against a bar of 0.45 and 0.60 for predicting no change"}}, "known_limit": "The work to part is the strained film's, while the metal's surface energy is the unstrained one. The contact angle, the cap on the work of adhesion and any interface energy therefore mix the two, and may be biased where the strain changes the film's area by over 5%, as it does in this cell. The size of that bias wasn't calculated.", "warnings": ["This face is polar, so half of its outermost plane was moved to the slab's other side. A real one may be compensated otherwise.", "The pair was screened for reactions by a potential with no spin, which can miss this metal's."], "caution": "Some of these results are doubtful; see the notes after them.", "work_of_adhesion_J_per_m2": 1.5, "work_to_part_J_per_m2": 1.5, "work_to_part_before_sides_relax_J_per_m2": 2.23, "work_to_part_by_PET_MAD_J_per_m2": 1.24, "given_back_as_sides_relax_J_per_m2": {"film": 0.31, "ceramic": 0.42}, "contact_angle_degrees": 113, "metal_surface_energy_J_per_m2": 2.47, "ceramic_surface_energy_mean_of_both_faces_J_per_m2": 1.59, "first_layer_above_highest_ceramic_atom_angstrom": 1.68, "first_layer_to_nearest_ceramic_atom": {"Ni–Zn": {"least_angstrom": 2.28, "mean_angstrom": 3.41, "film_atoms": 28, "film_atoms_near_the_least": 6, "near_means_within_angstrom": 0.35}, "Ni–O": {"least_angstrom": 2.03, "mean_angstrom": 2.61, "film_atoms": 28, "film_atoms_near_the_least": 12, "near_means_within_angstrom": 0.35}, "Ni–Ga": {"least_angstrom": 2.51, "mean_angstrom": 3.01, "film_atoms": 28, "film_atoms_near_the_least": 12, "near_means_within_angstrom": 0.35}}, "in_the_top_angstrom_of_a_cell_of_the_bare_face": "1 Zn, 8 O and 4 Ga", "area_angstrom2": 138.0, "film_principal_strains": [-0.0217, -0.0317], "angle_as_laid_between_film_shortest_in_plane_bond_and_face_shortest_repeat_degrees": 0.0, "k_mesh": [3, 2, 1], "electron_barrier_with_HSE06_edges_eV": 1.17, "ceramic_HSE06_gap_on_its_mesh_eV": 4.47, "barrier_range_over_the_middle_atoms_eV": 0.66, "barrier_definition": "The bulk's HSE06 conduction edge, lined up on the electrostatic potential at the slab's middle atoms, less the slab's r²SCAN+rVV10 Fermi level. The range is the span of those atoms' line-ups. That span is between single sites of a thin, relaxed slab, and isn't the mean's error. In 173 test designs the innermost atoms alone moved the mean by at most about 0.25 eV.", "bulk_HSE06_and_r2SCAN_edges_seconds_on_16_CPUs": 36, "structure_relaxed_by_PET_MAD": {"cell_angstrom": [[5.874, 5.874, 0.0], [-11.747, 11.747, 0.0], [0.0, 0.0, 26.102]], "elements": ["Zn", "Zn", "O", "O", "O", "O", "O", "O", "O", "O", "Ga", "Ga", "Ga", "Ga", "Ga", "Ga", "Ga", "Ga", "O", "O", "O", "O", "O", "O", "O", "O", "Zn", "Zn", "Zn", "Zn", "O", "O", "O", "O", "O", "O", "O", "O", "Ga", "Ga", "Ga", "Ga", "Ga", "Ga", "Ga", "Ga", "O", "O", "O", "O", "O", "O", "O", "O", "Zn", "Zn", "Zn", "Zn", "O", "O", "O", "O", "O", "O", "O", "O", "Ga", "Ga", "Ga", "Ga", "Ga", "Ga", "Ga", "Ga", "O", "O", "O", "O", "O", "O", "O", "O", "Zn", "Zn", "Zn", "Zn", "O", "O", "O", "O", "O", "O", "O", "O", "Ga", "Ga", "Ga", "Ga", "Ga", "Ga", "Ga", "Ga", "O", "O", "O", "O", "O", "O", "O", "O", "Zn", "Zn", "Ni", "Ni", "Ni", "Ni", "Ni", "Ni", "Ni", "Ni", "Ni", "Ni", "Ni", "Ni", "Ni", "Ni", "Ni", "Ni", "Ni", "Ni", "Ni", "Ni", "Ni", "Ni", "Ni", "Ni", "Ni", "Ni", "Ni", "Ni", "Ni", "Ni", "Ni", "Ni", "Ni", "Ni", "Ni", "Ni", "Ni", "Ni", "Ni", "Ni", "Ni", "Ni", "Ni", "Ni", "Ni", "Ni", "Ni", "Ni", "Ni", "Ni", "Ni", "Ni", "Ni", "Ni", "Ni", "Ni", "Ni", "Ni", "Ni", "Ni", "Ni", "Ni", "Ni", "Ni", "Ni", "Ni", "Ni", "Ni", "Ni", "Ni", "Ni", "Ni", "Ni", "Ni", "Ni", "Ni", "Ni", "Ni", "Ni", "Ni", "Ni", "Ni", "Ni", "Ni", "Ni", "Ni", "Ni", "Ni", "Ni", "Ni", "Ni", "Ni", "Ni", "Ni", "Ni", "Ni", "Ni", "Ni", "Ni", "Ni", "Ni", "Ni", "Ni", "Ni", "Ni", "Ni", "Ni", "Ni", "Ni", "Ni", "Ni", "Ni"], "positions_angstrom": [[2.903, 7.26, 5.5], [-2.971, 13.133, 5.5], [-0.075, 11.529, 5.812], [-5.949, 17.402, 5.812], [0.06, 5.662, 5.837], [-5.813, 11.536, 5.837], [0.049, 8.982, 5.816], [-5.825, 14.856, 5.816], [-0.064, 3.116, 5.792], [-5.938, 8.99, 5.792], [-7.298, 16.054, 5.978], [-1.425, 10.181, 5.978], [-1.386, 4.456, 6.042], [-7.26, 10.33, 6.042], [1.412, 4.307, 5.982], [-4.461, 10.18, 5.982], [1.374, 10.328, 6.044], [-4.499, 16.202, 6.044], [2.925, 5.505, 5.52], [-2.948, 11.378, 5.52], [-2.939, 5.584, 6.001], [-8.812, 11.458, 6.001], [2.936, 3.104, 6.032], [-2.938, 8.978, 6.032], [-2.947, 3.091, 5.965], [-8.821, 8.965, 5.965], [-0.017, 7.323, 6.826], [-5.89, 13.197, 6.826], [-0.024, 1.449, 6.78], [-5.898, 7.323, 6.78], [1.624, 4.416, 7.949], [-4.25, 10.29, 7.949], [-4.261, 4.379, 7.982], [-10.135, 10.252, 7.982], [4.241, 4.427, 7.955], [-1.633, 10.301, 7.955], [-1.622, 4.367, 7.987], [-7.496, 10.241, 7.987], [-8.805, 14.648, 7.93], [-2.932, 8.774, 7.93], [2.927, 8.798, 8.084], [-2.947, 14.672, 8.084], [-2.933, 5.865, 7.937], [-8.807, 11.738, 7.937], [2.926, 5.813, 8.22], [-2.947, 11.686, 8.22], [-1.61, 7.318, 8.068], [-7.484, 13.192, 8.068], [4.234, 7.297, 8.084], [-1.64, 13.171, 8.084], [-4.289, 7.318, 7.998], [-10.163, 13.192, 7.998], [1.628, 7.296, 8.074], [-4.246, 13.17, 8.074], [-0.0, 10.279, 9.057], [-5.874, 16.152, 9.057], [-0.0, 4.405, 9.057], [-5.874, 10.279, 9.057], [-2.951, 8.676, 9.966], [-8.827, 14.547, 9.948], [2.921, 8.642, 10.072], [-2.952, 14.525, 10.072], [-2.956, 5.998, 9.955], [-8.829, 11.868, 9.978], [2.926, 6.012, 10.138], [-2.948, 11.881, 10.136], [1.429, 1.471, 9.956], [-4.448, 7.326, 9.961], [1.459, 7.329, 10.141], [-4.415, 13.223, 10.149], [-1.465, 7.316, 9.995], [-7.334, 13.211, 10.0], [4.391, 7.356, 10.143], [-1.484, 13.216, 10.144], [0.036, 8.664, 10.162], [-5.841, 14.559, 10.232], [-0.065, 2.819, 10.224], [-5.92, 8.671, 10.185], [0.057, 5.979, 10.236], [-5.836, 11.876, 10.199], [-0.069, 0.134, 10.165], [-5.943, 5.99, 10.232], [2.913, 4.328, 11.186], [-2.923, 10.217, 11.22], [-2.932, 4.432, 11.137], [-8.85, 10.291, 11.187], [-1.315, 7.343, 11.919], [-7.197, 13.203, 11.941], [-1.281, 1.442, 12.255], [-7.19, 7.362, 12.222], [1.293, 1.456, 11.907], [-4.569, 7.344, 11.927], [1.26, 7.359, 12.262], [-4.578, 13.192, 12.23], [0.018, 5.854, 12.237], [-5.888, 11.716, 12.171], [5.846, 5.838, 12.115], [-0.018, 11.732, 12.234], [0.011, 8.835, 12.11], [-5.876, 14.697, 12.239], [-0.031, 2.937, 12.229], [-5.87, 8.826, 12.165], [1.345, 4.319, 12.396], [-4.567, 10.272, 12.344], [1.335, 10.299, 12.298], [-4.589, 16.197, 12.374], [-1.309, 10.216, 12.395], [-7.229, 16.126, 12.34], [-1.364, 4.47, 12.356], [-7.2, 10.269, 12.327], [-2.934, 7.41, 12.84], [-8.841, 13.02, 12.819], [-3.941, 21.541, 14.286], [-6.851, 18.601, 14.335], [-9.137, 17.924, 14.592], [-5.585, 23.188, 14.692], [-6.2, 20.865, 14.692], [-8.514, 20.238, 14.573], [-10.788, 19.575, 14.313], [-7.237, 24.85, 14.66], [-7.824, 22.509, 14.232], [-10.192, 21.921, 14.239], [-12.57, 21.315, 14.404], [-8.96, 26.514, 14.716], [-9.578, 24.135, 14.793], [-11.867, 23.578, 14.698], [-14.202, 22.974, 14.557], [-10.582, 28.176, 14.326], [-11.235, 25.866, 14.618], [-13.511, 25.217, 14.15], [-15.884, 24.678, 14.156], [-12.308, 29.897, 14.616], [-12.95, 27.6, 14.312], [-15.211, 26.915, 14.577], [-17.531, 26.298, 14.688], [-2.193, 19.867, 14.755], [-14.586, 29.244, 14.728], [-5.095, 16.857, 14.459], [-7.445, 16.245, 14.296], [-4.52, 19.215, 14.632], [-2.568, 21.231, 16.543], [-5.514, 18.223, 16.514], [-7.785, 17.617, 16.496], [-4.224, 22.855, 16.599], [-4.847, 20.561, 16.592], [-7.187, 19.904, 16.6], [-9.488, 19.305, 16.57], [-5.886, 24.555, 16.6], [-6.564, 22.224, 16.62], [-8.863, 21.63, 16.444], [-11.162, 20.966, 16.372], [-7.578, 26.222, 16.61], [-8.194, 23.888, 16.622], [-10.558, 23.232, 16.661], [-12.868, 22.634, 16.613], [-9.284, 27.916, 16.596], [-9.912, 25.575, 16.663], [-12.228, 24.96, 16.599], [-14.508, 24.369, 16.411], [-10.905, 29.577, 16.472], [-11.569, 27.287, 16.495], [-13.848, 26.636, 16.47], [-16.169, 25.989, 16.597], [-12.616, 31.238, 16.668], [-13.23, 28.921, 16.616], [-15.578, 28.282, 16.623], [-6.138, 15.941, 16.557], [-3.196, 18.865, 16.653], [-7.093, 14.962, 18.601], [-4.156, 17.899, 18.601], [-6.464, 17.27, 18.601], [-8.771, 16.64, 18.601], [-3.527, 20.206, 18.601], [-5.834, 19.577, 18.601], [-8.142, 18.948, 18.601], [-10.449, 18.318, 18.601], [-5.205, 21.885, 18.601], [-7.512, 21.255, 18.601], [-9.82, 20.626, 18.601], [-12.127, 19.997, 18.601], [-6.883, 23.563, 18.601], [-9.191, 22.933, 18.601], [-11.498, 22.304, 18.601], [-13.806, 21.675, 18.601], [-8.561, 25.241, 18.601], [-10.869, 24.612, 18.601], [-13.176, 23.982, 18.601], [-15.484, 23.353, 18.601], [-10.24, 26.919, 18.601], [-12.547, 26.29, 18.601], [-14.854, 25.66, 18.601], [-17.162, 25.031, 18.601], [-11.918, 28.597, 18.601], [-14.225, 27.968, 18.601], [-16.533, 27.339, 18.601], [-13.596, 30.276, 18.601], [-3.876, 21.535, 20.602], [-6.813, 18.598, 20.602], [-9.121, 17.969, 20.602], [-5.555, 23.213, 20.602], [-6.184, 20.906, 20.602], [-8.491, 20.276, 20.602], [-10.799, 19.647, 20.602], [-7.233, 24.891, 20.602], [-7.862, 22.584, 20.602], [-10.17, 21.954, 20.602], [-12.477, 21.325, 20.602], [-8.911, 26.57, 20.602], [-9.54, 24.262, 20.602], [-11.848, 23.633, 20.602], [-14.155, 23.003, 20.602], [-10.589, 28.248, 20.602], [-11.218, 25.94, 20.602], [-13.526, 25.311, 20.602], [-15.833, 24.682, 20.602], [-12.267, 29.926, 20.602], [-12.897, 27.618, 20.602], [-15.204, 26.989, 20.602], [-17.512, 26.36, 20.602], [-2.198, 19.857, 20.602], [-14.575, 29.296, 20.602], [-5.135, 16.92, 20.602], [-7.442, 16.291, 20.602], [-4.506, 19.228, 20.602]]}, "structure_relaxed_by_DFT": {"cell_angstrom": [[5.874, 5.874, 0.0], [-11.747, 11.747, 0.0], [0.0, 0.0, 26.102]], "elements": ["Zn", "Zn", "O", "O", "O", "O", "O", "O", "O", "O", "Ga", "Ga", "Ga", "Ga", "Ga", "Ga", "Ga", "Ga", "O", "O", "O", "O", "O", "O", "O", "O", "Zn", "Zn", "Zn", "Zn", "O", "O", "O", "O", "O", "O", "O", "O", "Ga", "Ga", "Ga", "Ga", "Ga", "Ga", "Ga", "Ga", "O", "O", "O", "O", "O", "O", "O", "O", "Zn", "Zn", "Zn", "Zn", "O", "O", "O", "O", "O", "O", "O", "O", "Ga", "Ga", "Ga", "Ga", "Ga", "Ga", "Ga", "Ga", "O", "O", "O", "O", "O", "O", "O", "O", "Zn", "Zn", "Zn", "Zn", "O", "O", "O", "O", "O", "O", "O", "O", "Ga", "Ga", "Ga", "Ga", "Ga", "Ga", "Ga", "Ga", "O", "O", "O", "O", "O", "O", "O", "O", "Zn", "Zn", "Ni", "Ni", "Ni", "Ni", "Ni", "Ni", "Ni", "Ni", "Ni", "Ni", "Ni", "Ni", "Ni", "Ni", "Ni", "Ni", "Ni", "Ni", "Ni", "Ni", "Ni", "Ni", "Ni", "Ni", "Ni", "Ni", "Ni", "Ni", "Ni", "Ni", "Ni", "Ni", "Ni", "Ni", "Ni", "Ni", "Ni", "Ni", "Ni", "Ni", "Ni", "Ni", "Ni", "Ni", "Ni", "Ni", "Ni", "Ni", "Ni", "Ni", "Ni", "Ni", "Ni", "Ni", "Ni", "Ni", "Ni", "Ni", "Ni", "Ni", "Ni", "Ni", "Ni", "Ni", "Ni", "Ni", "Ni", "Ni", "Ni", "Ni", "Ni", "Ni", "Ni", "Ni", "Ni", "Ni", "Ni", "Ni", "Ni", "Ni", "Ni", "Ni", "Ni", "Ni", "Ni", "Ni", "Ni", "Ni", "Ni", "Ni", "Ni", "Ni", "Ni", "Ni", "Ni", "Ni", "Ni", "Ni", "Ni", "Ni", "Ni", "Ni", "Ni", "Ni", "Ni", "Ni", "Ni", "Ni", "Ni", "Ni", "Ni", "Ni"], "positions_angstrom": [[2.903, 7.26, 5.5], [-2.971, 13.133, 5.5], [-0.075, 11.529, 5.812], [-5.949, 17.402, 5.812], [0.06, 5.662, 5.837], [-5.813, 11.536, 5.837], [0.049, 8.982, 5.816], [-5.825, 14.856, 5.816], [-0.064, 3.116, 5.792], [-5.938, 8.99, 5.792], [-7.298, 16.054, 5.978], [-1.425, 10.181, 5.978], [-1.386, 4.456, 6.042], [-7.26, 10.33, 6.042], [1.412, 4.307, 5.982], [-4.461, 10.18, 5.982], [1.374, 10.328, 6.044], [-4.499, 16.202, 6.044], [2.925, 5.505, 5.52], [-2.948, 11.378, 5.52], [-2.939, 5.584, 6.001], [-8.812, 11.458, 6.001], [2.936, 3.104, 6.032], [-2.938, 8.978, 6.032], [-2.947, 3.091, 5.965], [-8.821, 8.965, 5.965], [-0.017, 7.323, 6.826], [-5.89, 13.197, 6.826], [-0.024, 1.449, 6.78], [-5.898, 7.323, 6.78], [1.624, 4.416, 7.949], [-4.25, 10.29, 7.949], [-4.261, 4.379, 7.982], [-10.135, 10.252, 7.982], [4.241, 4.427, 7.955], [-1.633, 10.301, 7.955], [-1.622, 4.367, 7.987], [-7.496, 10.241, 7.987], [-8.805, 14.648, 7.93], [-2.932, 8.774, 7.93], [2.927, 8.798, 8.084], [-2.947, 14.672, 8.084], [-2.933, 5.865, 7.937], [-8.807, 11.738, 7.937], [2.926, 5.813, 8.22], [-2.947, 11.686, 8.22], [-1.61, 7.318, 8.068], [-7.484, 13.192, 8.068], [4.234, 7.297, 8.084], [-1.64, 13.171, 8.084], [-4.289, 7.318, 7.998], [-10.163, 13.192, 7.998], [1.628, 7.296, 8.074], [-4.246, 13.17, 8.074], [0.0, 10.279, 9.057], [-5.874, 16.152, 9.057], [0.0, 4.405, 9.057], [-5.874, 10.279, 9.057], [-2.95, 8.675, 9.953], [-8.826, 14.544, 9.938], [2.923, 8.648, 10.058], [-2.95, 14.53, 10.06], [-2.953, 5.998, 9.946], [-8.829, 11.867, 9.963], [2.928, 6.009, 10.124], [-2.946, 11.876, 10.125], [1.432, 1.468, 9.957], [-4.443, 7.325, 9.962], [1.465, 7.333, 10.163], [-4.409, 13.223, 10.167], [-1.463, 7.318, 9.997], [-7.334, 13.209, 10.0], [4.388, 7.357, 10.156], [-1.486, 13.215, 10.159], [0.029, 8.664, 10.143], [-5.846, 14.555, 10.202], [-0.055, 2.811, 10.19], [-5.912, 8.668, 10.157], [0.047, 5.987, 10.206], [-5.841, 11.878, 10.174], [-0.061, 0.136, 10.144], [-5.932, 5.994, 10.203], [2.921, 4.33, 11.186], [-2.926, 10.218, 11.227], [-2.936, 4.433, 11.144], [-8.84, 10.293, 11.194], [-1.319, 7.352, 11.912], [-7.208, 13.204, 11.93], [-1.273, 1.451, 12.211], [-7.169, 7.364, 12.179], [1.3, 1.449, 11.895], [-4.555, 7.346, 11.915], [1.259, 7.357, 12.208], [-4.594, 13.196, 12.185], [0.022, 5.849, 12.207], [-5.892, 11.716, 12.145], [5.849, 5.835, 12.09], [-0.008, 11.731, 12.209], [0.008, 8.841, 12.093], [-5.88, 14.7, 12.213], [-0.029, 2.948, 12.196], [-5.864, 8.831, 12.131], [1.334, 4.328, 12.342], [-4.575, 10.271, 12.314], [1.321, 10.288, 12.268], [-4.588, 16.191, 12.349], [-1.305, 10.23, 12.371], [-7.211, 16.135, 12.298], [-1.349, 4.463, 12.316], [-7.188, 10.27, 12.295], [-2.931, 7.415, 12.853], [-8.844, 13.064, 12.837], [-3.937, 21.528, 14.293], [-6.844, 18.598, 14.403], [-9.131, 17.924, 14.606], [-5.579, 23.188, 14.723], [-6.197, 20.878, 14.724], [-8.515, 20.253, 14.597], [-10.8, 19.588, 14.399], [-7.239, 24.843, 14.692], [-7.832, 22.527, 14.247], [-10.2, 21.935, 14.278], [-12.554, 21.307, 14.472], [-8.957, 26.516, 14.746], [-9.582, 24.155, 14.81], [-11.866, 23.592, 14.728], [-14.193, 22.979, 14.578], [-10.587, 28.189, 14.364], [-11.239, 25.881, 14.666], [-13.514, 25.229, 14.176], [-15.88, 24.679, 14.189], [-12.292, 29.903, 14.66], [-12.944, 27.604, 14.347], [-15.211, 26.928, 14.595], [-17.537, 26.305, 14.721], [-2.197, 19.866, 14.785], [-14.583, 29.261, 14.749], [-5.107, 16.868, 14.504], [-7.447, 16.239, 14.32], [-4.524, 19.213, 14.674], [-2.57, 21.205, 16.599], [-5.515, 18.216, 16.558], [-7.801, 17.602, 16.535], [-4.227, 22.845, 16.628], [-4.856, 20.552, 16.634], [-7.189, 19.904, 16.637], [-9.488, 19.291, 16.606], [-5.903, 24.539, 16.641], [-6.56, 22.218, 16.657], [-8.862, 21.606, 16.492], [-11.168, 20.958, 16.451], [-7.588, 26.209, 16.65], [-8.209, 23.877, 16.658], [-10.55, 23.233, 16.688], [-12.858, 22.63, 16.645], [-9.283, 27.9, 16.626], [-9.916, 25.572, 16.701], [-12.23, 24.951, 16.642], [-14.519, 24.329, 16.463], [-10.932, 29.56, 16.529], [-11.584, 27.262, 16.544], [-13.876, 26.616, 16.503], [-16.177, 25.981, 16.624], [-12.619, 31.231, 16.706], [-13.242, 28.915, 16.651], [-15.571, 28.283, 16.654], [-6.139, 15.93, 16.598], [-3.196, 18.858, 16.691], [-7.104, 14.949, 18.651], [-4.167, 17.886, 18.651], [-6.475, 17.257, 18.651], [-8.782, 16.627, 18.651], [-3.538, 20.193, 18.651], [-5.845, 19.564, 18.651], [-8.153, 18.935, 18.651], [-10.46, 18.306, 18.651], [-5.216, 21.872, 18.651], [-7.524, 21.242, 18.651], [-9.831, 20.613, 18.651], [-12.138, 19.984, 18.651], [-6.894, 23.55, 18.651], [-9.202, 22.92, 18.651], [-11.509, 22.291, 18.651], [-13.817, 21.662, 18.651], [-8.572, 25.228, 18.651], [-10.88, 24.599, 18.651], [-13.187, 23.969, 18.651], [-15.495, 23.34, 18.651], [-10.25, 26.906, 18.651], [-12.558, 26.277, 18.651], [-14.866, 25.648, 18.651], [-17.173, 25.018, 18.651], [-11.929, 28.584, 18.651], [-14.236, 27.955, 18.651], [-16.544, 27.326, 18.651], [-13.607, 30.262, 18.651], [-3.887, 21.522, 20.652], [-6.824, 18.585, 20.652], [-9.132, 17.956, 20.652], [-5.566, 23.2, 20.652], [-6.195, 20.893, 20.652], [-8.502, 20.263, 20.652], [-10.81, 19.634, 20.652], [-7.244, 24.878, 20.652], [-7.873, 22.571, 20.652], [-10.18, 21.942, 20.652], [-12.488, 21.312, 20.652], [-8.922, 26.556, 20.652], [-9.551, 24.249, 20.652], [-11.859, 23.62, 20.652], [-14.166, 22.99, 20.652], [-10.6, 28.235, 20.652], [-11.229, 25.927, 20.652], [-13.537, 25.298, 20.652], [-15.844, 24.669, 20.652], [-12.278, 29.913, 20.652], [-12.908, 27.605, 20.652], [-15.215, 26.976, 20.652], [-17.523, 26.347, 20.652], [-2.209, 19.844, 20.652], [-14.586, 29.284, 20.652], [-5.146, 16.907, 20.652], [-7.454, 16.278, 20.652], [-4.517, 19.214, 20.652]]}, "notes_on_the_results": {"warnings": ["The ceramic's top, from which the height is taken, is at its highest Zn, and 0.24 Å above the bare face's. Of the atoms in its outer 1 Å, 2 of 2 Zn have risen by 0.23 to 0.24 Å, 3 of 16 O have risen by 0.10 to 0.13 Å, 2 of 8 Ga have risen by 0.14 to 0.15 Å and 4 of 16 O have sunk by 0.21 to 0.70 Å. The rest have kept their heights within 0.1 Å."]}, "run_times": ["search of a film's placings with PET-MAD (224 atoms): 247 s on 16 vCPUs (AMD EPYC).", "r²SCAN+rVV10 relaxation of a slab, 3 runs (112 to 224 atoms): 282 to 3,890 s each on 60 vCPUs (AMD EPYC, Intel Xeon).", "r²SCAN+rVV10 relaxation of a slab, 2 runs (112 atoms): 119 to 1,324 s each on 16 vCPUs (Intel Xeon).", "r²SCAN+rVV10 levels of a slab (224 atoms): 494 s on 60 vCPUs (AMD EPYC)."]}